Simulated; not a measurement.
{"formula": "SrGeN2", "space_group": "Pbca", "property": "Bader charges", "method": {"name": "r²SCAN, with Bader's analysis of the density", "program": "our DFT code", "known_error": "In our tests on over 100 crystals, our DFT code's and VASP's mean charges of an element differed by 0.01 e in the median, and by about 0.3 e at most, in perchlorates, where our DFT code's match a calculation with all the electrons."}, "notes": ["A Bader charge is not an oxidation state: in a salt it's usually smaller, and in an alloy it also counts how the atoms share the space.", "Our own script averages the atoms' charges, and gives any maximum of the density on a bond between two like atoms of a non-metal or metalloid to those atoms.", "The remaining notes are on the crystal's structure and ground state.", "The gap in r²SCAN is typically 20 to 30% too narrow, by our tests."], "values": {"mean_charges_e": {"Sr": 1.5, "Ge": 1.99, "N": -1.75}, "mean_basin_volumes_Å3": {"Sr": 16.9, "Ge": 9.2, "N": 15.8}}, "structure": {"cell": {"a": 5.371, "b": 10.733, "c": 16.038}, "sites": [["Sr", "8c", 0.1563, 0.2278, 0.1863], ["Sr", "8c", 0.2474, 0.5159, 0.5651], ["Ge", "8c", 0.1853, 0.2325, 0.437], ["Ge", "8c", 0.2383, 0.5144, 0.8118], ["N", "8c", 0.0928, 0.5246, 0.2136], ["N", "8c", 0.1506, 0.7171, 0.0341], ["N", "8c", 0.184, 0.5743, 0.409], ["N", "8c", 0.1978, 0.181, 0.836]], "relaxed_in": "r²SCAN", "starting_structure": "a calculated one from the Materials Project"}, "ground_state": {"method": "r²SCAN", "program": "our DFT code", "energy_above_hull_meV_per_atom": 33, "magnetic_order": "none"}, "notes_on_the_results": {"notes": ["The remaining notes are on the crystal's structure and ground state.", "The crystal lies 33 meV per atom above another structure of this formula, one from Alexandria in space group C2/c."]}, "run_times": {"this_property": ["Our DFT code, r²SCAN single point with Bader charges (64 atoms, 48 k-points): 21 s on 16 vCPUs (AMD EPYC)."]}}